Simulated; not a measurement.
{"formula": "SrNbIr2Al", "space_group": "I-4m2", "property": "plasma frequency and Fermi velocity", "method": {"name": "r²SCAN", "program": "The DFT code and BoltzTraP2 26.3.1", "known_error": "In our tests on 28 metals, its plasma frequencies missed the measured ones by 13% in the median and were mostly too high, most of all in the magnets Fe and FeSn, at 1.7 and 2.6 times the measured."}, "notes": ["BoltzTraP2 interpolated the bands from 187 irreducible k-points. The sums over the Fermi surface are at 300 K, without spin–orbit coupling. The plasma frequency is Drude's, unscreened. All electrons are taken to have one mean free path λ, which isn't calculated. Correlations that make electrons heavier are left out."], "structure": {"cell": {"a": 4.256, "c": 11.075}, "sites": [["Sr", "2a", 0, 0, 0], ["Nb", "2c", 0, 0.5, 0.25], ["Ir", "4e", 0, 0, 0.3817], ["Al", "2d", 0, 0.5, 0.75]], "relaxed_in": "r²SCAN", "starting_structure": "a calculated one from the Alexandria database"}, "values": {"plasma_frequency_eV": 3.18, "rms_fermi_velocity_1e5_m_per_s": 3.16, "resistivity_times_mean_free_path_1e-16_ohm_m2": 16.7, "lowest_plasma_frequency_eV": 3.09, "highest_plasma_frequency_eV": 3.23, "resistivity_times_mean_free_path_along_best_axis_1e-16_ohm_m2": 16.7, "resistivity_times_mean_free_path_along_worst_axis_1e-16_ohm_m2": 16.8}, "ground_state": {"method": "r²SCAN", "program": "dft", "energy_above_hull_meV_per_atom": 55, "magnetic_order": "none"}, "notes_on_the_results": {"notes": ["The plasma frequency is 3.23 eV in the ab plane and 3.09 along c, with a root mean square of 3.18. On their own k-mesh, these sums have 0.78 states per eV and atom at the Fermi level.", "The resistivity times λ is 16.7 × 10⁻¹⁶ Ω m² in the ab plane and 16.8 along c, with a harmonic mean of 16.7."]}, "run_times": {"this_property": ["r²SCAN single point with band energies, 3 runs (5 atoms, 512 k-points): from 13 s (bands at 89 k-points) to 41 s (bands at 320 k-points) on 4 vCPUs (AMD EPYC), summing to 72 s.", "BoltzTraP2, band interpolation and Boltzmann transport, 2 runs (5 atoms, 3 bands): 3 s (89 irreducible k-points) and 3 s (187 irreducible k-points) on 4 vCPUs (AMD EPYC).", "Together these used 5.2 vCPU-minutes."]}}